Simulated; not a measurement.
{"formula": "C13H10CrO5", "space_group": "P-1", "property": "refractive index and optical absorption", "method": {"name": "r²SCAN+rVV10 by independent particles, moved to HSE06's gap, without excitons, local fields, phonons or spin–orbit coupling", "program": "dft", "known_error": "In our tests on three crystals of molecules or rare-gas atoms the refractive index was 6 to 9% too high, partly because their relaxed cells are denser than the measured ones."}, "notes": ["The onsets rest on HSE06's gap, which is too narrow in such crystals, and leave out excitons, which lower a real edge and so take back much of that error, or reverse it. In our two tests, that gap lay 0.3 and 0.4 eV above the measured edge of absorption.", "Coordinates of k are in the reciprocal axes of the conventional cell.", "The remaining notes are on the crystal's structure and ground state.", "In a crystal of molecules, the gap in r²SCAN+rVV10 was typically 35 to 45% narrower than by G₀W₀ in our tests."], "values": {"refractive_index_at_long_wavelengths": 1.9, "electronic_permittivity": 3.59, "refractive_index_at_589_nm": 1.98, "refractive_index_at_589_nm_by_polarisation": {"at 13° from a": 1.91, "at 25° from c": 1.93, "at 6° from b": 2.09}, "birefringence_at_long_wavelengths": 0.123, "birefringence_at_589_nm": 0.182, "abbe_number": 13, "onset_of_direct_absorption_at_1_per_μm_eV": 3.21, "onset_above_band_gap_eV": 0.02, "onset_of_direct_absorption_at_10_per_μm_eV": 3.42, "direct_absorption_at_589_nm_per_μm": 0, "efficiency_of_an_ideal_solar_cell_0.5_μm_thick_by_direct_absorption_percent": 2.6}, "structure": {"cell": {"a": 6.779, "b": 8.75, "c": 10.424, "alpha": 98.35, "beta": 102.56, "gamma": 103.2}, "sites": [["Cr", "2i", 0.2133, 0.3854, 0.2408], ["H", "2i", 0.0028, 0.1843, 0.5972], ["H", "2i", 0.0359, 0.262, 0.945], ["H", "2i", 0.0957, 0.9453, 0.6508], ["H", "2i", 0.2086, 0.8498, 0.3151], ["H", "2i", 0.3519, 0.7484, 0.569], ["H", "2i", 0.3723, 0.67, 0.7712], ["H", "2i", 0.4461, 0.9181, 0.0716], ["H", "2i", 0.422, 0.3719, 0.013], ["H", "2i", 0.4251, 0.1549, 0.4809], ["H", "2i", 0.5371, 0.0425, 0.377], ["C", "2i", 0.0025, 0.5249, 0.8052], ["C", "2i", 0.0226, 0.1525, 0.1176], ["C", "2i", 0.0346, 0.0217, 0.3192], ["C", "2i", 0.0849, 0.8902, 0.3486], ["C", "2i", 0.1271, 0.2406, 0.0356], ["C", "2i", 0.1398, 0.1206, 0.2376], ["C", "2i", 0.2026, 0.4217, 0.4158], ["C", "2i", 0.2096, 0.9062, 0.928], ["C", "2i", 0.3443, 0.3018, 0.0741], ["C", "2i", 0.3639, 0.184, 0.2754], ["C", "2i", 0.3958, 0.5843, 0.2672], ["C", "2i", 0.4606, 0.2757, 0.1949], ["C", "2i", 0.5006, 0.1574, 0.399], ["O", "2i", 0.1417, 0.4701, 0.8368], ["O", "2i", 0.1959, 0.4403, 0.5269], ["O", "2i", 0.2903, 0.863, 0.0391], ["O", "2i", 0.3159, 0.9897, 0.869], ["O", "2i", 0.5071, 0.7099, 0.2783]], "relaxed_in": "r²SCAN+rVV10", "starting_structure": "a measured one from the Crystallography Open Database"}, "ground_state": {"method": "r²SCAN+rVV10", "program": "dft", "energy_above_hull_meV_per_atom": 311, "magnetic_order": "none"}, "notes_on_the_results": {"notes": ["Every transition is moved up by 0.83 eV, which makes the least direct gap 3.21 eV, as in HSE06. That is also its band gap, to within 0.02 eV.", "The transition across r²SCAN+rVV10's least direct gap, at the zone-boundary point k = (0.5, 0, 0), is weak: its Kane energy 2|p|²/m is 0.11 eV, as a mean over polarisations. The first transition at that point whose mean Kane energy is 1 eV or more lies 2.33 eV higher.", "Some polarisation reaches 1 per μm at 3.21 eV, and at 3.48 eV all of them do, a spread of 0.26 eV. The first polarisation lies at 18° from b and the last at 12° from a, 76° apart.", "Up to 10 eV, the mean ε₂, smoothed by 0.1 eV, has 7 peaks, of which the lowest in energy and the most prominent are 2.4 at 3.5 eV, 1.9 at 4.2 eV, 5.6 at 5.9 eV and 2.0 at 7.5 eV.", "Sunlight (AM1.5G) offers 1.1 mA/cm² above the band gap of 3.19 eV, of which a film 500 nm thick on a mirror, with no reflection at its front, absorbs 1.0. With only the radiative loss of a perfect absorber with that gap, a film's efficiency would be 2.6%.", "The remaining notes are on the crystal's structure and ground state.", "Its volume ends 9% smaller than in the measured structure from which it began. The calculation leaves out thermal and zero-point expansion."]}, "run_times": {"this_property": ["HSE06 single point with band energies (58 atoms, 16 k-points, bands at 4 k-points): 41 s on 32 vCPUs (Intel Xeon).", "r²SCAN+rVV10 single point with independent-particle optics (58 atoms, 36 k-points, 256 bands, k·p interpolation between the k-points): 88 s on 16 vCPUs (Intel Xeon).", "r²SCAN+rVV10 single point with independent-particle optics (58 atoms, 36 k-points, 1 k-point for the optics, 85 empty bands): 54 s on 16 vCPUs (Intel Xeon).", "Together these used 60 vCPU-minutes."]}}